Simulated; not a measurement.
{"material": "P6₃/mmc PtSn(10-10) on P6₃/mmc Ti(10-11)", "family": "joints between two conductors", "design": {"substrate": "Ti", "film": "PtSn", "fit": 1}, "method": "One abrupt interface between two stoichiometric slabs in vacuum, at 0 K, with the film strained to the substrate. Indices are on the axes of each space group's standard setting. Each crystal was relaxed beforehand in r²SCAN+rVV10 in VASP. The learned potential PET-MAD ranked its faces and endings, and with D3 chose the arrangement, and but for magnetic metals and some other magnets set the film's thinning and inner displacements and each slab's far face, which DFT holds as they are. r²SCAN+rVV10 in our DFT code (PAW, 480 eV, dipole correction) relaxed up to 6 Å on each side of the interface, and the same atoms of each slab alone, for up to three pairs of endings. The values are those of the pair with the highest work of separation less the cost of its two cuts, which is the potential's less what the bare slabs gain in DFT.", "check_against_measurements": {"summary": "The works were compared with published values for 30 pairs. The 6 pairs of solid elements, whose values rest on estimated surface energies, were 0.27 J/m² off (root mean square), but the 24 of a metal on a carbide, nitride or boride, mostly measured as liquid drops and then raised by 28% (the median by which the solid metals' calculated surface energies exceed their liquids' measured surface tensions), were 1.3 J/m² too high on average, and their differences hardly beat predicting none (1.15 against 1.26 J/m²). The work functions of 41 faces, nearly all of elements, were 0.31 eV off, and 0.11 eV too low on average. Works between other compounds, and the distance, are unchecked. About a fifth of the library was added after this comparison: most of its magnets, ordered alloys and semimetals, every crystal of over 24 atoms, and those with Pr, Nd or a noble gas.", "properties": {"work of separation": {"bar": "missed, with an error in a change of 1.18 J/m², against a bar of 0.45 and 1.44 for predicting no change", "least_change_taken_as_resolved": "1.45 J/m²"}, "contact potential": {"bar": "missed, with an error in a change of 0.41 eV, against a bar of 0.30 and 0.82 for predicting no change", "least_change_taken_as_resolved": "0.45 eV"}}}, "warnings": ["Nothing tests how far the two crystals would react in time, or whether this interface could be grown. Other faces, endings or oxygen contents can give very different values."], "caution": "Some of these results are doubtful; see the notes after them.", "substrate": {"formula": "Ti", "space_group": "P6_3/mmc", "lattice_lengths_A": [2.93, 2.93, 4.638], "face": "(10-11)", "cells_in_the_ending": 1, "outer_planes_before_relaxing": "Ti, Ti at 0.4 Å, Ti at 2.2 Å, Ti at 2.6 Å", "bare_work_function_eV": 4.04}, "film": {"formula": "PtSn", "space_group": "P6_3/mmc", "lattice_lengths_A": [4.128, 4.128, 5.466], "face": "(10-10)", "cells_in_the_ending": 1, "outer_planes_before_relaxing": "Sn, Pt₂ at 1.2 Å, Sn at 2.4 Å", "on_the_relaxed_bare_face": "each element's outermost atom lies at a depth of 0.0 Å for Sn and 1.1 Å for Pt", "note": "The lattice lengths are the unstrained crystal's, and the bare levels the strained film's.", "bare_work_function_eV": 4.5}, "fit": "4 cells of PtSn(10-10) on 6 of Ti(10-11), with [1-213] along [01-1-1], in 92.9 Å² and 136 atoms; the film is strained by +4.0% and −1.0% in the plane and −1.1% along its normal", "values": {"work_of_separation_J_per_m2": 3.32, "shortest_distance_across_A": 2.57, "contact_potential_eV": 0.46}, "standard_errors": {}, "definitions": {"work_of_separation_J_per_m2": "The energy to part the interface into two relaxed slabs, with the film still strained.", "shortest_distance_across_A": "The shortest distance between an atom of the substrate and one of the film.", "contact_potential_eV": "The film's work function less the substrate's, on the bare faces that join."}, "search": ["the learned potential PET-MAD, with D3's dispersion, relaxed 32 placings, and has a work of separation of 3.52 J/m² for this one", "Ti ends, before relaxing and in one cell of its face, in Ti, Ti at 0.4 Å, Ti at 2.2 Å, Ti at 2.6 Å", "PtSn ends, before relaxing and in one cell of its face, in Sn, Pt₂ at 1.2 Å, Sn at 2.4 Å"], "other_endings": [], "bonding": "shortest distance across 2.57 Å (Pt–Ti, the film's atom first); contacts within 1.17 times their covalent radii and 0.7 Å of both atoms' shortest: Pt–Ti 28.0 per nm² at 2.57–3.21 Å, Sn–Ti 22.6 per nm² at 2.73–3.41 Å", "structure": {"cell_A": [[-4.395, 5.286, 0.0], [-8.79, -10.573, 0.0], [0.0, 0.0, 38.4]], "symbols": "Ti Ti Ti Ti Ti Ti Ti Ti Ti Ti Ti Ti Ti Ti Ti Ti Ti Ti Ti Ti Ti Ti Ti Ti Ti Ti Ti Ti Ti Ti Ti Ti Ti Ti Ti Ti Ti Ti Ti Ti Ti Ti Ti Ti Ti Ti Ti Ti Ti Ti Ti Ti Ti Ti Ti Ti Ti Ti Ti Ti Ti Ti Ti Ti Ti Ti Ti Ti Ti Ti Ti Ti Sn Pt Pt Sn Sn Pt Pt Sn Sn Pt Pt Sn Sn Pt Pt Sn Sn Pt Pt Sn Sn Pt Pt Sn Sn Pt Pt Sn Sn Pt Pt Sn Sn Pt Pt Sn Sn Pt Pt Sn Sn Pt Pt Sn Sn Pt Pt Sn Sn Pt Pt Sn Sn Pt Pt Sn Sn Pt Pt Sn Sn Pt Pt Sn", "substrate_atoms": 72, "positions_from_the_learned_potential_A": [[-5.87, -5.4, 6.58], [-8.8, -2.55, 6.96], [-10.25, -4.28, 8.61], [-5.86, -6.69, 9.04], [-8.79, -3.04, 10.87], [-8.79, -0.2, 11.24], [-10.26, -1.82, 13.1], [-8.79, -4.26, 13.59], [-8.81, -0.83, 15.42], [-10.42, -3.18, 15.67], [-8.71, -4.97, 16.56], [-8.74, -2.59, 17.84], [-7.33, -0.11, 6.58], [-5.87, -2.55, 6.96], [-7.32, -4.28, 8.61], [-7.33, -1.4, 9.04], [-5.86, -3.04, 10.87], [-5.86, -0.2, 11.24], [-7.32, -1.82, 13.1], [-5.82, -4.31, 13.35], [-5.79, -0.35, 15.46], [-7.07, -2.85, 15.72], [-6.05, -4.36, 17.65], [-6.19, -1.57, 18.55], [-4.4, -0.11, 6.58], [-2.94, -2.55, 6.96], [-4.39, -4.28, 8.61], [-4.4, -1.4, 9.04], [-2.93, -3.04, 10.87], [-2.93, -0.2, 11.24], [-4.39, -1.82, 13.1], [-7.31, 0.97, 13.42], [-2.98, -0.54, 15.13], [-4.35, -3.39, 15.39], [-7.47, 0.6, 17.47], [-4.06, -1.91, 17.18], [-1.47, -0.11, 6.58], [-4.41, 2.74, 6.96], [-5.86, 1.01, 8.61], [-1.47, -1.4, 9.04], [-4.4, 2.24, 10.87], [-4.39, 5.09, 11.24], [-5.86, 3.46, 13.1], [-4.4, 1.06, 13.43], [-4.37, 4.74, 15.3], [-5.9, 2.51, 15.93], [-4.55, 0.82, 17.7], [-3.81, 3.64, 17.85], [-11.73, -5.4, 6.58], [-10.27, -7.84, 6.96], [-2.93, 1.01, 8.61], [-11.72, -6.69, 9.04], [-10.26, -8.33, 10.87], [-10.26, -5.48, 11.24], [-2.93, 3.46, 13.1], [-1.44, 1.06, 13.43], [-10.54, -6.02, 15.37], [-2.96, 2.15, 15.69], [-1.62, 0.12, 17.41], [-9.91, -7.34, 17.83], [-8.8, -5.4, 6.58], [-7.34, -7.84, 6.96], [-8.79, -9.56, 8.61], [-8.79, -6.69, 9.04], [-7.33, -8.33, 10.87], [-7.32, -5.48, 11.24], [-8.79, -7.11, 13.1], [-11.72, -4.26, 13.39], [-7.04, -5.91, 15.29], [-8.73, -8.34, 15.82], [-11.81, -4.35, 18.16], [-7.1, -7.0, 17.95], [-4.9, 0.29, 31.82], [-4.06, -2.02, 30.79], [-6.85, -1.37, 30.79], [-8.75, -3.02, 29.68], [-5.45, -1.69, 28.49], [-3.53, -0.04, 27.33], [-6.28, 0.62, 27.33], [-8.2, -1.03, 26.18], [-4.9, 0.29, 24.99], [-4.06, -2.02, 23.79], [-6.84, -1.36, 23.87], [-8.74, -3.01, 22.64], [-5.49, -1.68, 21.56], [-3.71, -0.66, 19.66], [-6.18, 0.59, 20.28], [-8.59, -0.63, 19.74], [-6.0, -3.68, 31.82], [-5.16, -5.99, 30.79], [-7.94, -5.33, 30.79], [-9.85, -6.98, 29.68], [-6.55, -5.65, 28.49], [-4.63, -4.0, 27.33], [-7.38, -3.34, 27.33], [-9.3, -4.99, 26.18], [-6.0, -3.67, 24.99], [-5.17, -5.96, 23.78], [-7.94, -5.33, 23.87], [-9.87, -6.98, 22.67], [-6.73, -5.69, 21.52], [-4.49, -3.32, 19.6], [-7.27, -3.35, 20.29], [-9.11, -5.01, 19.3], [-7.1, -7.64, 31.82], [-10.66, -4.67, 30.79], [-9.04, -9.3, 30.79], [-2.16, -0.37, 29.68], [-12.05, -4.33, 28.49], [-10.12, -2.68, 27.33], [-8.48, -7.31, 27.33], [-1.61, 1.62, 26.18], [-7.1, -7.63, 24.99], [-10.67, -4.66, 23.85], [-9.03, -9.28, 23.85], [-2.13, -0.38, 22.56], [-12.0, -4.33, 21.55], [-10.24, -2.67, 20.22], [-8.56, -7.51, 20.25], [-2.21, 1.52, 19.71], [-3.8, 4.25, 31.82], [-2.96, 1.94, 30.79], [-5.75, 2.6, 30.79], [-7.65, 0.95, 29.68], [-4.35, 2.28, 28.49], [-11.22, -6.64, 27.33], [-0.78, -0.7, 27.33], [-2.71, -2.35, 26.18], [-3.81, 4.26, 24.99], [-2.99, 1.91, 23.79], [-5.72, 2.63, 23.88], [-7.6, 0.97, 22.6], [-4.47, 2.37, 21.5], [-11.17, -6.5, 20.21], [-0.61, -0.52, 20.16], [-6.31, 2.81, 18.84]], "relaxed_positions_A": [[-5.87, -5.4, 6.58], [-8.8, -2.55, 6.96], [-10.25, -4.28, 8.61], [-5.86, -6.69, 9.04], [-8.79, -3.04, 10.87], [-8.79, -0.2, 11.24], [-10.26, -1.82, 13.1], [-8.81, -4.25, 13.58], [-8.82, -0.79, 15.34], [-10.41, -3.14, 15.64], [-8.75, -5.03, 16.56], [-8.75, -2.53, 17.85], [-7.33, -0.11, 6.58], [-5.87, -2.55, 6.96], [-7.32, -4.28, 8.61], [-7.33, -1.4, 9.04], [-5.86, -3.04, 10.87], [-5.86, -0.2, 11.24], [-7.32, -1.82, 13.1], [-5.81, -4.29, 13.38], [-5.82, -0.32, 15.47], [-7.13, -2.88, 15.71], [-6.13, -4.35, 17.73], [-6.2, -1.58, 18.56], [-4.4, -0.11, 6.58], [-2.94, -2.55, 6.96], [-4.39, -4.28, 8.61], [-4.4, -1.4, 9.04], [-2.93, -3.04, 10.87], [-2.93, -0.2, 11.24], [-4.39, -1.82, 13.1], [-7.33, 0.98, 13.44], [-3.05, -0.53, 15.19], [-4.39, -3.38, 15.45], [-7.51, 0.62, 17.51], [-4.02, -1.87, 17.26], [-1.47, -0.11, 6.58], [-4.41, 2.74, 6.96], [-5.86, 1.01, 8.61], [-1.47, -1.4, 9.04], [-4.4, 2.24, 10.87], [-4.39, 5.09, 11.24], [-5.86, 3.46, 13.1], [-4.41, 1.05, 13.44], [-4.36, 4.76, 15.32], [-5.93, 2.56, 15.95], [-4.54, 0.83, 17.7], [-3.8, 3.68, 17.84], [-11.73, -5.4, 6.58], [-10.27, -7.84, 6.96], [-2.93, 1.01, 8.61], [-11.72, -6.69, 9.04], [-10.26, -8.33, 10.87], [-10.26, -5.48, 11.24], [-2.93, 3.46, 13.1], [-1.46, 1.05, 13.48], [-10.57, -6.03, 15.38], [-3.0, 2.16, 15.68], [-1.63, 0.16, 17.47], [-9.93, -7.4, 17.9], [-8.8, -5.4, 6.58], [-7.34, -7.84, 6.96], [-8.79, -9.56, 8.61], [-8.79, -6.69, 9.04], [-7.33, -8.33, 10.87], [-7.32, -5.48, 11.24], [-8.79, -7.11, 13.1], [-11.73, -4.24, 13.41], [-7.02, -5.88, 15.28], [-8.74, -8.29, 15.82], [-11.86, -4.3, 18.18], [-7.14, -7.04, 17.9], [-4.86, 0.3, 31.89], [-4.02, -2.02, 30.85], [-6.81, -1.36, 30.86], [-8.71, -3.01, 29.75], [-5.41, -1.68, 28.55], [-3.49, -0.03, 27.4], [-6.24, 0.63, 27.4], [-8.16, -1.02, 26.25], [-4.87, 0.3, 25.06], [-4.02, -2.0, 23.85], [-6.8, -1.35, 23.94], [-8.74, -3.0, 22.7], [-5.43, -1.71, 21.6], [-3.73, -0.65, 19.64], [-6.19, 0.58, 20.35], [-8.56, -0.65, 19.83], [-5.96, -3.67, 31.89], [-5.12, -5.98, 30.85], [-7.91, -5.32, 30.86], [-9.81, -6.97, 29.75], [-6.51, -5.64, 28.55], [-4.59, -3.99, 27.4], [-7.34, -3.34, 27.4], [-9.26, -4.98, 26.25], [-5.96, -3.66, 25.06], [-5.15, -5.95, 23.85], [-7.91, -5.31, 23.93], [-9.83, -6.96, 22.7], [-6.71, -5.68, 21.54], [-4.51, -3.34, 19.55], [-7.29, -3.31, 20.37], [-9.06, -4.99, 19.28], [-7.06, -7.63, 31.89], [-10.62, -4.66, 30.85], [-9.0, -9.29, 30.86], [-2.12, -0.36, 29.75], [-12.01, -4.32, 28.55], [-10.08, -2.67, 27.4], [-8.44, -7.3, 27.4], [-1.57, 1.62, 26.25], [-7.06, -7.63, 25.06], [-10.64, -4.67, 23.91], [-8.98, -9.25, 23.92], [-2.06, -0.37, 22.65], [-11.96, -4.32, 21.59], [-10.22, -2.66, 20.22], [-8.53, -7.49, 20.3], [-2.19, 1.5, 19.82], [-3.76, 4.26, 31.89], [-2.93, 1.95, 30.85], [-5.71, 2.61, 30.86], [-7.61, 0.96, 29.75], [-4.32, 2.28, 28.55], [-11.18, -6.64, 27.4], [-0.75, -0.69, 27.4], [-2.67, -2.34, 26.25], [-3.77, 4.27, 25.06], [-2.95, 1.92, 23.88], [-5.68, 2.64, 23.96], [-7.58, 0.98, 22.68], [-4.44, 2.34, 21.57], [-11.13, -6.47, 20.21], [-0.58, -0.54, 20.27], [-6.26, 2.82, 18.92]], "largest_force_eV_per_A": 0.067}, "notes_on_the_results": {"warnings": ["The joined cell has rearranged, moving an atom of Ti in Ti by 1.3 Å, and another search could end elsewhere."]}, "run_times": ["structure search with the learned potential PET-MAD and D3 (136 atoms): 243 s on 16 vCPUs (AMD EPYC).", "r²SCAN+rVV10 relaxation of a slab in our DFT code, 3 runs (64 to 136 atoms): 72 to 1,037 s each on 16 vCPUs (AMD EPYC, Intel Xeon).", "r²SCAN+rVV10 single point of a slab in our DFT code (136 atoms): 300 s on 60 vCPUs (AMD EPYC).", "r²SCAN+rVV10 single point of a slab in our DFT code, 2 runs (64 to 72 atoms): 137 to 175 s each on 16 vCPUs (AMD EPYC)."]}